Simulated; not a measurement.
{"formula": "Sn6PSe3S2", "space_group": "C2/m", "property": "optical response and colour of a metal", "method": {"name": "r²SCAN+rVV10", "program": "dft", "known_error": "In our tests on 21 metals, its reflectance near 633 nm missed the measured one by 4 percentage points in the median, but by 19 to 28 in copper, TiN and AuAl₂, and in an earlier test by 38 in VN."}, "notes": ["The spectrum is that of independent particles, without local fields or spin–orbit coupling. The free electrons' damping isn't calculated, but taken as 0.1 eV. The transitions between bands are smeared by 0.1 eV, and their lifetimes, which would smooth peaks and dips, are left out.", "A reflectance is a flat surface's at normal incidence, and the colour is that of its mirror reflection in daylight. They and ε are means over polarisations. The film is free-standing and has that mean ε, and the sunlight is AM1.5G. The sphere is far smaller than the wavelength, and a value for a range is a mean over photon energy.", "The lowest plasmon is taken as the first energy at which ε₁ rises through zero with an ε₂ under 2, or under 5 if that zero is sharp. The strongest peak of energy loss can lie far higher. Over 8 eV ε₁ often grazes zero, so the plasmon can be many eV wide, and another zero could have counted. Its energy hasn't been tested against measurement."], "structure": {"cell": {"a": 7.135, "b": 12.358, "c": 7.146, "beta": 109.24}, "sites": [["Sn", "4i", 0.2442, 0, 0.7595], ["Sn", "8j", 0.2404, 0.162, 0.2347], ["P", "2a", 0, 0, 0], ["Se", "2d", 0, 0.5, 0.5], ["Se", "4h", 0, 0.1631, 0.5], ["S", "4g", 0, 0.3304, 0]], "relaxed_in": "r²SCAN+rVV10", "starting_structure": "a calculated one from the Alexandria database"}, "values": {"unscreened_plasma_energy_of_free_electrons_eV": 3.84, "least_unscreened_plasma_energy_over_polarisations_eV": 3.62, "polarisation_of_plasmon_and_onset": "in the direction in which the crystal conducts best", "lowest_plasmon_eV": 16.02, "interband_onset_eV": null, "reflectance_percent": {"450 nm": 66, "550 nm": 62, "633 nm": 57, "650 nm": 57}, "permittivity_at_633_nm": {"ε1": 18, "ε2": 33}, "interband_ε2": {"0.5 eV": 12, "0.75 eV": 4.5, "1 eV": 7.4, "1.25 eV": 14, "1.5 eV": 22, "2 eV": 34, "3 eV": 18, "5 eV": 5.2}, "colour_CIELAB": {"L*": 83, "a*": -3, "b*": -4, "C*": 5}, "sunlight_absorbed_by_an_opaque_piece_percent": 44, "daylight_through_a_10_nm_film_percent": 10, "width_of_hyperbolic_range_eV": 0.0, "absorption_of_a_small_sphere_in_water_um2_per_um3": {"400 to 700 nm": 8.4, "700 to 1350 nm": 2.6}, "mean_interband_ε2_from_800_to_2500_nm": 11}, "ground_state": {"method": "r²SCAN+rVV10", "program": "dft", "energy_above_hull_meV_per_atom": 73, "magnetic_order": "none"}, "notes_on_the_results": {"notes": ["The free electrons' plasma energy is 3.84 eV (4.1 at 33° from c, 3.8 at 52° from a and 3.6 along b). The plasmon is given for light polarised in the direction in which the crystal conducts best. That polarisation's ε₁ first rises through zero at 0.82 eV, but with an ε₂ of 7.6 that is too damped to count as a plasmon. The lowest zero that is sharp, or has little loss, is the plasmon at 16.02 eV.", "Up to 8 eV, the mean ε₂ of the transitions between bands has local peaks of 41 at 2.3 eV and 4.3 at 7.5 eV. For light polarised in the direction in which the crystal conducts best, the ε₂ of the transitions between bands is already over 1 at 0.3 eV, the lowest energy that is looked at, so no onset is given. A clear window, in which it stays under 1 just above the plasmon, is looked for only where the plasmon lies under 5 eV.", "Between 0.5 and 5 eV, a small sphere of it in water absorbs with its most prominent peak at 0.76 eV, where its cross-section for each volume is 9.1 μm² per μm³ and ε is −3.3 + 8.0i for the polarisation that absorbs most. By 5 eV that cross-section has risen further, to 94. The sphere's plasmon needs ε₁ near −3.5 and a small ε₂.", "From 0.75 eV to 0.81 eV, ε₁ is negative for one polarisation and positive for another. But to count as hyperbolic it has to be larger in size than ε₂ in both, and no such range is 0.05 eV wide. Within that stretch it comes nearest at 0.78 eV, where ε is −3.5 + 8.2i at 29° from c and 3.1 + 6.7i at 48° from a."]}, "run_times": {"this_property": ["r²SCAN+rVV10 single point with independent-particle optics (12 atoms, 6×6×6 k-mesh, 158 bands, k·p interpolation between the k-points): 76 s on 16 vCPUs (AMD EPYC)."]}}